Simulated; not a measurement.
{"series": "Adatoms on Ta(110) with Ru in a quarter of its top layer", "what_changes": "the adatom", "about": "These values are gathered from the members' own records, and the series may have further members that aren't given here. A pair of members is compared in the methods that have both. The methods disagree on it if two put it in opposite orders, each by more than any stated margin, and it's otherwise too close to tell if one is within that margin. Signs are counted likewise. A percentage is null where the mean size is within the margin. Agreement between methods doesn't show that they're right.", "quantities": [{"quantity": "barrier for hopping, in the easiest direction, in eV", "methods_and_checks": ["Plane-wave PAW in the DFT code. Sites and paths were searched on a learned potential that was corrected to each member's first method, and were converged in every semilocal one, while any hybrid's values are single points. A barrier for hopping is the highest saddle on the lowest route that was found from the adatom's lowest site to a copy of it, less that site's energy. On flat faces, mostly of metals, r²SCAN+rVV10's barriers have a median error of 26% against 87 measurements, which misses our mark of 20%. No strained, capped, alloyed or partly covered metal was among them."], "members": [{"member": "Co", "note": "Its own record lists a doubt.", "r²SCAN+rVV10": 0.769, "PBEsol": 0.726, "RPBE": 0.616}, {"member": "Cu", "r²SCAN+rVV10": 0.488, "PBEsol": 0.507, "RPBE": 0.378}, {"member": "Mo", "note": "Its own record lists a doubt.", "r²SCAN+rVV10": 1.337, "PBEsol": 1.401, "RPBE": 1.257}, {"member": "Ru", "r²SCAN+rVV10": 0.794, "PBEsol": 0.82, "RPBE": 0.745}, {"member": "W", "r²SCAN+rVV10": 1.696, "PBEsol": 1.716, "RPBE": 1.561}], "agreement": {"margin": 0.02, "all methods": {"on_each_member's_sign": {"agree": 5, "disagree": 0}, "on_each_pair's_order": {"agree": 10, "disagree": 0}}, "PBEsol against r²SCAN+rVV10": {"on_each_member's_sign": {"agree": 5, "disagree": 0}, "on_each_pair's_order": {"agree": 10, "disagree": 0}, "mean_difference": 0.0172, "mean_absolute_difference_as_percent_of_the_mean_size": 3.4, "mean_absolute_difference_in_changes_between_members_as_percent_of_their_mean_size": 7.4}, "RPBE against r²SCAN+rVV10": {"on_each_member's_sign": {"agree": 5, "disagree": 0}, "on_each_pair's_order": {"agree": 10, "disagree": 0}, "mean_difference": -0.105, "mean_absolute_difference_as_percent_of_the_mean_size": 10.4, "mean_absolute_difference_in_changes_between_members_as_percent_of_their_mean_size": 8.8}}}, {"quantity": "barrier for exchange with a surface atom, in eV", "methods_and_checks": ["Plane-wave PAW in the DFT code. Sites and paths were searched on a learned potential that was corrected to each member's first method, and were converged in every semilocal one, while any hybrid's values are single points. In an exchange the adatom takes a surface atom's place, and that atom becomes the adatom. On flat faces, mostly of metals, r²SCAN+rVV10's barriers have a median error of 26% against 87 measurements, which misses our mark of 20%. No strained, capped, alloyed or partly covered metal was among them."], "members": [{"member": "Co", "note": "Its own record lists a doubt.", "r²SCAN+rVV10": 0.99, "PBEsol": 0.565, "RPBE": 0.663}, {"member": "Mo", "note": "Its own record lists a doubt.", "r²SCAN+rVV10": 1.182, "PBEsol": 1.162, "RPBE": 1.083}, {"member": "Ru", "r²SCAN+rVV10": 0.748, "PBEsol": 0.746, "RPBE": 0.796}, {"member": "W", "r²SCAN+rVV10": 1.124, "PBEsol": 1.121, "RPBE": 1.041}], "agreement": {"margin": 0.02, "all methods": {"on_each_member's_sign": {"agree": 4, "disagree": 0}, "on_each_pair's_order": {"agree": 5, "disagree": 1}}, "PBEsol against r²SCAN+rVV10": {"on_each_member's_sign": {"agree": 4, "disagree": 0}, "on_each_pair's_order": {"agree": 5, "disagree": 1}, "mean_difference": -0.113, "mean_absolute_difference_as_percent_of_the_mean_size": 11.1, "mean_absolute_difference_in_changes_between_members_as_percent_of_their_mean_size": 89.6}, "RPBE against r²SCAN+rVV10": {"on_each_member's_sign": {"agree": 4, "disagree": 0}, "on_each_pair's_order": {"agree": 5, "disagree": 1}, "mean_difference": -0.115, "mean_absolute_difference_as_percent_of_the_mean_size": 13.8, "mean_absolute_difference_in_changes_between_members_as_percent_of_their_mean_size": 79.5}}}, {"quantity": "adsorption energy, in eV", "methods_and_checks": ["Plane-wave PAW in the DFT code. Sites and paths were searched on a learned potential that was corrected to each member's first method, and were converged in every semilocal one, while any hybrid's values are single points. An adsorption energy is from the clean slab and the free atom, and is negative where the atom binds. Against 26 measured adsorption energies of metal atoms, nearly all on metals, r²SCAN+rVV10's median error is 26% (0.53 eV; always guessing the measured median gives 15%), and it binds too strongly in 21. That misses our mark of 10%."], "members": [{"member": "Co", "note": "Its own record lists a doubt.", "r²SCAN+rVV10": -4.461, "PBEsol": -5.22, "RPBE": -4.001}, {"member": "Cu", "r²SCAN+rVV10": -3.945, "PBEsol": -3.891, "RPBE": -3.086}, {"member": "Mo", "note": "Its own record lists a doubt.", "r²SCAN+rVV10": -4.798, "PBEsol": -5.856, "RPBE": -4.608}, {"member": "Ru", "r²SCAN+rVV10": -6.321, "PBEsol": -7.213, "RPBE": -5.875}, {"member": "W", "r²SCAN+rVV10": -6.505, "PBEsol": -7.331, "RPBE": -6.043}], "agreement": {"margin": 0.02, "all methods": {"on_each_member's_sign": {"agree": 5, "disagree": 0}, "on_each_pair's_order": {"agree": 10, "disagree": 0}}, "PBEsol against r²SCAN+rVV10": {"on_each_member's_sign": {"agree": 5, "disagree": 0}, "on_each_pair's_order": {"agree": 10, "disagree": 0}, "mean_difference": -0.696, "mean_absolute_difference_as_percent_of_the_mean_size": 13.8, "mean_absolute_difference_in_changes_between_members_as_percent_of_their_mean_size": 33.8}, "RPBE against r²SCAN+rVV10": {"on_each_member's_sign": {"agree": 5, "disagree": 0}, "on_each_pair's_order": {"agree": 10, "disagree": 0}, "mean_difference": 0.483, "mean_absolute_difference_as_percent_of_the_mean_size": 9.3, "mean_absolute_difference_in_changes_between_members_as_percent_of_their_mean_size": 19.4}}}]}